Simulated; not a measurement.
{"formula": "Ba2YFeO6", "space_group": "Fm-3m", "property": "band gap", "method": {"name": "HSE06, without phonons or spin–orbit coupling", "program": "dft", "known_error": "In our tests on 44 magnetic insulators of 3d metals, HSE06 missed the measured gap, mostly an edge of absorption, by 0.7 eV on average, and was usually too wide."}, "notes": ["Whether the gap is direct is judged in the zone of the magnetic cell, which is twice as large as the crystal's primitive cell and folds its bands.", "The remaining notes are on the crystal's structure and ground state.", "r²SCAN+U can choose the wrong magnetic order, or give one to a crystal that really has none."], "caution": "The crystal's structure or ground state is in some doubt; see the notes after the results.", "structure": {"cell": {"a": 8.201}, "sites": [["Ba", "8c", 0.25, 0.25, 0.25], ["Y", "4a", 0, 0, 0], ["Fe", "4b", 0.5, 0.5, 0.5], ["O", "24e", 0.2708, 0, 0]], "relaxed_in": "r²SCAN+U (U = 2.5 eV on Fe)", "starting_structure": "a calculated one from the Alexandria database"}, "values": {"band_gap_eV": 1.99, "gap_type": "direct", "least_direct_gap_eV": 1.99, "sizes_of_the_largest_moments_within_atomic_spheres_μB": {"Fe": 2.75}}, "ground_state": {"method": "r²SCAN+U", "program": "dft", "energy_above_hull_meV_per_atom": 13, "band_gap_eV": 0.94, "magnetic_order": "antiferromagnetic"}, "notes_on_the_results": {"notes": ["The remaining notes are on the crystal's structure and ground state.", "In rougher runs, whose k-points may differ, another magnetic order has nearly the lowest one's energy, and a gap in r²SCAN+U that is about 0.5 eV wider."]}, "run_times": {"this_property": ["HSE06 single point with band energies (20 atoms, 32 k-points, bands at 3 k-points, spin-polarised): 54 s on 16 vCPUs (AMD EPYC)."]}}